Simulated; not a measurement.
{"formula": "La3Ir2Zn9", "space_group": "Immm", "property": "Bader charges", "method": {"name": "r²SCAN, with Bader's analysis of the density", "program": "our DFT code", "known_error": "In our tests on over 100 crystals, our DFT code's and VASP's mean charges of an element differed by 0.01 e in the median, and by about 0.3 e at most, in perchlorates, where our DFT code's match a calculation with all the electrons."}, "notes": ["Sites are numbered by element in the order of the structure's list, and are given only where an element's atoms differ by 0.05 e or more.", "A Bader charge is not an oxidation state: in a salt it's usually smaller, and in an alloy it also counts how the atoms share the space.", "Our own script averages the atoms' charges, and gives any maximum of the density on a bond between two like atoms of a non-metal or metalloid to those atoms.", "Electrons between the atoms, as in an electride, count as an atom's unless the density has a maximum there.", "The values leave out spin–orbit coupling."], "structure": {"cell": {"a": 4.338, "b": 9.2, "c": 13.214}, "sites": [["La", "2a", 0, 0, 0], ["La", "4i", 0, 0, 0.3131], ["Ir", "4h", 0, 0.219, 0.5], ["Zn", "2d", 0.5, 0, 0.5], ["Zn", "8l", 0, 0.2826, 0.1199], ["Zn", "8l", 0, 0.3531, 0.3285]], "relaxed_in": "r²SCAN", "starting_structure": "a calculated one from the Alexandria database"}, "values": {"mean_charges_e": {"La": 1.43, "Ir": -1.28, "Zn": -0.19}, "charges_of_unlike_sites_e": {"La1": 1.49, "La2": 1.4, "Zn1": -0.03, "Zn2": -0.17, "Zn3": -0.25}, "mean_basin_volumes_Å3": {"La": 21.8, "Ir": 23.9, "Zn": 16.7}}, "ground_state": {"method": "r²SCAN", "program": "our DFT code", "energy_above_hull_meV_per_atom": 61, "magnetic_order": "none"}, "run_times": {"this_property": ["Our DFT code, r²SCAN single point with Bader charges (14 atoms, 400 k-points): 19 s on 16 vCPUs (AMD EPYC)."]}}